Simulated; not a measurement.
{"formula": "Ni2Mn3O8", "space_group": "C2/m", "property": "Bader charges", "method": {"name": "r²SCAN+U (U = 2.4 eV on Ni and 1.7 eV on Mn), with Bader's analysis of the density", "program": "our DFT code", "known_error": "In our tests on over 100 crystals, our DFT code's and VASP's mean charges of an element differed by 0.01 e in the median, and by about 0.3 e at most, in perchlorates, where our DFT code's match a calculation with all the electrons."}, "notes": ["Sites are numbered by element in the order of the structure's list, and are given only where an element's atoms differ by 0.05 e or more.", "A Bader charge is not an oxidation state: in a salt it's usually smaller, and in an alloy it also counts how the atoms share the space.", "Our own script averages the atoms' charges, and gives any maximum of the density on a bond between two like atoms of a non-metal or metalloid to those atoms.", "The remaining notes are on the crystal's structure and ground state.", "In our tests on oxides, the gap in r²SCAN with a U missed measured ones by 0.5 eV on average, and was about as often too wide as too narrow.", "r²SCAN+U can choose the wrong magnetic order, or give one to a crystal that really has none."], "structure": {"cell": {"a": 9.403, "b": 5.69, "c": 4.875, "beta": 96.67}, "sites": [["Ni", "4i", 0.29, 0, 0.9431], ["Mn", "2a", 0, 0, 0], ["Mn", "4h", 0, 0.2563, 0.5], ["O", "4i", 0.1034, 0, 0.3501], ["O", "4i", 0.3916, 0, 0.617], ["O", "8j", 0.117, 0.2289, 0.8498]], "relaxed_in": "r²SCAN+U (U = 2.4 eV on Ni and 1.7 eV on Mn)", "starting_structure": "a calculated one, made by putting other elements into a structure from the Materials Project or the Crystallography Open Database and relaxing it with the learned potential PET-OMat"}, "values": {"mean_charges_e": {"Ni": 1.38, "Mn": 1.99, "O": -1.09}, "charges_of_unlike_sites_e": {"O1": -1.07, "O2": -1.05, "O3": -1.13}, "mean_basin_volumes_Å3": {"Ni": 9.4, "Mn": 6.6, "O": 11.4}}, "ground_state": {"method": "r²SCAN+U", "program": "our DFT code", "energy_above_hull_meV_per_atom": 29, "magnetic_order": "ferrimagnetic"}, "run_times": {"this_property": ["Our DFT code, r²SCAN+U single point with Bader charges (13 atoms, 288 k-points, spin-polarised): 28 s on 16 vCPUs (AMD EPYC)."]}}